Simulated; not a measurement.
{"formula": "BeCN2", "space_group": "Cm", "property": "orbital make-up of the electronic states", "method": {"name": "r²SCAN+rVV10, with Löwdin's projections of the states", "program": "our DFT code", "known_error": "In our tests on 61 crystals, our DFT code and VASP agreed within 0.05 eV on a centre and 1 point on a share nine times in ten, but another choice of orbitals often changes a share by 10 to 60% of itself, and typically moves a centre by 0.1 eV, or by 0.3 for an early metal's d and 0.7 for a metal's p."}, "notes": ["Our DFT code projects the states on free atoms' orbitals, made orthogonal by Löwdin's method, and our own script averages over energy, so counts and shares are approximate.", "A shell's centre is the mean energy of the middle 80% of its filled states, over all its element's atoms, and its marks are the means around their 10% and 90% points. Its count includes its share of the bonds, so a formally empty shell has one too.", "What a shell has below the lowest energy that is counted, as in the 2s bands of N, O and F, is left out, so its count can be short.", "Energies are from the valence-band top, and states are counted down to −12 eV. A shell may have gaps between its marks, so its centre is a mean and needn't be a level. Weight in a distant band can pull a mark far out, and the centre too.", "The shares of the highest filled and the lowest empty state are means over any states that are degenerate with them. Those within 0.3 eV can differ, since a flatter band nearby can outweigh that state.", "The rest of the states lies in shells that aren't named, such as most elements' outer s, or in no orbital, as between the atoms.", "The remaining notes are on the crystal's structure and ground state.", "The gap in r²SCAN+rVV10 is typically 20 to 30% too narrow, by our tests."], "caution": "The crystal's structure or ground state is in some doubt; see the notes after the results.", "structure": {"cell": {"a": 6.622, "b": 2.461, "c": 4.56, "beta": 107.24}, "sites": [["Be", "2a", 0, 0, 0], ["C", "2a", 0.4977, 0, 0.4811], ["N", "2a", 0.0003, 0, 0.6427], ["N", "2a", 0.494, 0, 0.1969]], "relaxed_in": "r²SCAN+rVV10", "starting_structure": "a calculated one from the Alexandria database"}, "values": {"filled_shells": {"C 2p": {"electrons_per_atom": 1.8, "centre_eV": -6.47, "lower_mark_eV": -9.6, "upper_mark_eV": -3.8}, "N 2p": {"electrons_per_atom": 3.9, "centre_eV": -4.57, "lower_mark_eV": -8.6, "upper_mark_eV": -1.3}}, "shares_within_0.3_eV_of_the_valence_band_top_percent": {"N 2p": 91, "the rest": 9}, "shares_within_0.3_eV_of_the_conduction_band_bottom_percent": {"C 2p": 49, "N 2p": 42, "the rest": 9}, "shares_of_the_highest_filled_state_percent": {"N 2p": 92, "the rest": 8}, "shares_of_the_lowest_empty_state_percent": {"C 2p": 47, "N 2p": 43, "the rest": 10}}, "ground_state": {"method": "r²SCAN+rVV10", "program": "our DFT code", "energy_above_hull_meV_per_atom": 117, "magnetic_order": "none"}, "notes_on_the_results": {"notes": ["The remaining notes are on the crystal's structure and ground state.", "The crystal lies 117 meV per atom above another structure of this formula, one from our own calculations in space group Cmc2_1."]}, "run_times": {"this_property": ["Our DFT code, r²SCAN+rVV10 single point with density of states (4 atoms, 726 k-points, 7,488-point k-mesh for the density of states): 10 s on 16 vCPUs (AMD EPYC)."]}}